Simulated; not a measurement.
{"formula": "Ba2TiVS6", "space_group": "C2/m", "property": "band gap and magnetic moments under pressure", "method": {"name": "r²SCAN, from cells of slightly less and more volume with the shape and atoms relaxed, at 0 K", "program": "dft", "known_error": "In our tests of r²SCAN on nine mostly stiff crystals without moments, the gap's dE/d ln V was on average 1.0 eV from the measured one and its dE/dP 7 meV per GPa, though a soft crystal's error per GPa can be many times that, and those tests say nothing of a magnet's slopes."}, "notes": ["The remaining notes are on the crystal's structure and ground state.", "r²SCAN can choose the wrong magnetic order, or give one to a crystal that really has none."], "caution": "Some of these results are doubtful; see the notes after them.", "structure": {"cell": {"a": 30.667, "b": 6.784, "c": 22.914, "beta": 130.36}, "sites": [["Ba", "4i", 0.047, 0, 0.7362], ["Ba", "4i", 0.0935, 0, 0.5254], ["Ba", "4i", 0.1541, 0, 0.2195], ["Ba", "4i", 0.2013, 0, 0.0203], ["Ba", "4i", 0.3002, 0, 0.4852], ["Ba", "4i", 0.3438, 0, 0.2877], ["Ba", "4i", 0.4016, 0, 0.9674], ["Ba", "4i", 0.449, 0, 0.76], ["Ti", "2a", 0, 0, 0], ["Ti", "2d", 0, 0.5, 0.5], ["Ti", "4i", 0.1184, 0, 0.3723], ["Ti", "4i", 0.2583, 0, 0.7502], ["Ti", "4i", 0.3729, 0, 0.1151], ["V", "4i", 0.0246, 0, 0.8989], ["V", "4i", 0.2057, 0, 0.8268], ["V", "4i", 0.2769, 0, 0.6377], ["V", "4i", 0.4802, 0, 0.608], ["S", "4i", 0.0437, 0, 0.2389], ["S", "4i", 0.0943, 0, 0.0384], ["S", "4i", 0.1533, 0, 0.7043], ["S", "4i", 0.2062, 0, 0.5081], ["S", "4i", 0.2896, 0, 0.9937], ["S", "4i", 0.3469, 0, 0.7861], ["S", "4i", 0.4088, 0, 0.47], ["S", "4i", 0.4574, 0, 0.2606], ["S", "8j", 0.025, 0.2452, 0.0943], ["S", "8j", 0.0296, 0.2554, 0.5972], ["S", "8j", 0.0805, 0.2529, 0.3947], ["S", "8j", 0.0828, 0.2454, 0.8969], ["S", "8j", 0.1669, 0.2494, 0.8436], ["S", "8j", 0.1714, 0.2479, 0.3554], ["S", "8j", 0.2238, 0.2419, 0.6548], ["S", "8j", 0.2263, 0.2695, 0.1563]], "relaxed_in": "r²SCAN", "starting_structure": "a calculated one from the Alexandria database"}, "values": {"gap_slope_with_pressure_meV_per_GPa": null, "gap_slope_with_log_volume_eV": null, "least_direct_gap_slope_with_log_volume_eV": null, "log_moment_slope_with_log_volume": -0.03, "hydrostatic_bulk_modulus_GPa": 51.8}, "ground_state": {"method": "r²SCAN", "program": "dft", "energy_above_hull_meV_per_atom": 55, "band_gap_eV": 0.07, "magnetic_order": "ferromagnetic", "kind_of_order_is_decided_in_this_method": false}, "notes_on_the_results": {"notes": ["With 1% less and more volume (steps of 0.01 in ln V), and the shape and atoms relaxed, in the same magnetic order, the pressure changes by +0.53 and −0.50 GPa, which is a bulk modulus of 51.8 GPa. Each 1% of volume changes a by 0.41%, b by 0.29% and c by 0.31%, and the angles too.", "The r²SCAN gap falls under 0.05 eV, which counts as none, when squeezed and once the atoms are relaxed more tightly and when stretched, so no slope is given. From the squeezed cell to the stretched one, the conduction bands begin −0.001, 0.027 and 0.046 eV above the top of the valence bands.", "The integral of the spin density's size, which is 0.15 μB per atom, changes by +0.04% when squeezed and by −0.03% when stretched, so d ln m/d ln V is −0.03. The net moment doesn't change.", "Its elastic constants didn't settle whether the structure is mechanically stable, and these results are for it with its symmetry kept.", "The remaining notes are on the crystal's structure and ground state.", "The crystal's relaxation began in space group R-3m with 20 atoms in the primitive cell, and didn't keep that symmetry.", "Another structure of this formula, one from the Materials Project in space group P-3m1, lies 27 meV per atom below the crystal.", "The magnetic order is undecided, since the lowest states are too close to rank with confidence.", "Calculated moments can open a gap as narrow as this crystal's in one that is really a metal, as r²SCAN's do in TaSe₂, though a real gap may also be wider."]}, "run_times": {"this_property": ["r²SCAN relaxation in a fixed cell, 7 runs (80 atoms, 60 k-points, spin-polarised): from 5.8 min (1 step) to 32 min (9 steps) on 16 vCPUs (Intel Xeon), summing to 2.4 h.", "r²SCAN single point with band energies, 3 runs (80 atoms, 60 k-points, bands at 66 k-points, spin-polarised): 8.5 to 12 min each on 16 vCPUs (Intel Xeon), summing to 31 min.", "Together these used 47 vCPU-hours."]}}